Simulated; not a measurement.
{"formula": "Hf2CoNi", "space_group": "Fm-3m", "property": "magnetic ground state among collinear orders", "method": {"name": "r²SCAN", "program": "dft", "known_error": "On metals of V to Ni other than oxides and halides in our tests, it told rightly whether a magnet has a net moment or is an antiferromagnet in 82 of 96, made strong magnets' net moments 14% too large on average, and gave moments to 13 of 22 that have no magnetic order. Its competing phases and elements may have used any of our builds. Put on one zero, their energies agreed within 0.13 meV per atom in nine of ten, but about one magnetic run in fifty ended in another state."}, "notes": ["The moments are spins alone, and a site's is that within a sphere whose radius is about 0.4 of its atom's shortest bond.", "The values with spin–orbit coupling rest on a further run, with no atom moved and the spins started along c. All the others leave it out.", "The polarisation is averaged over about 0.1 eV.", "Moments that are too large can reverse the polarisation's sign, as they do in iron.", "r²SCAN puts the magnetic metals Cr, Fe and Co too low in energy beside many of their compounds, so one that has been made can seem unstable, most of all where that element is among its competing phases.", "In our tests r²SCAN made most magnetic metals' net moments too large, a few by over half. A weak moment can be several times too large, and even a large one may not be real."], "caution": "Some of these results are doubtful; see the notes after them.", "structure": {"cell": {"a": 6.328}, "sites": [["Hf", "8c", 0.25, 0.25, 0.25], ["Co", "4a", 0, 0, 0], ["Ni", "4b", 0.5, 0.5, 0.5]], "relaxed_in": "r²SCAN", "starting_structure": "a calculated one from the Alexandria database"}, "values": {"magnetic_order": "ferrimagnetic", "kind_of_order_is_decided_in_this_method": true, "net_moment_μB_per_formula_unit": 0.4, "magnetisation_T": 0.073, "site_moments_μB": {"Hf": -0.15, "Co": 1.39, "Ni": -0.33}, "spin_polarisation_at_fermi_level_percent": 6, "with_spin_orbit": {"sizes_of_spin_moments_μB": {"Hf": 0.15, "Co": 1.39, "Ni": 0.32}, "net_spin_moment_μB_per_formula_unit": 0.44}, "without_it_on_the_same_k_points": {"sizes_of_spin_moments_μB": {"Hf": 0.16, "Co": 1.39, "Ni": 0.34}, "net_spin_moment_μB_per_formula_unit": 0.38}, "list_of_orders": [{"order": "parallel spins on Co with Ni opposed", "energy_meV_per_magnetic_atom": 0}, {"order": "spins opposed in 1/4 of the Co–Co pairs at 4.47 Å and half at 6.33 Å", "energy_meV_per_magnetic_atom": 20}, {"order": "spins opposed in half of the Co–Co pairs at 4.47 Å and all at 6.33 Å", "energy_meV_per_magnetic_atom": 31}, {"order": "spins opposed in 2/3 of the Co–Co pairs at 4.47 Å and 1/3 at 6.33 Å", "energy_meV_per_magnetic_atom": 67}]}, "ground_state": {"method": "r²SCAN", "program": "dft", "energy_above_hull_meV_per_atom": 83}, "notes_on_the_results": {"notes": ["By their coarse meshes of k-points, the list's energies can be several meV off.", "Another structure of this formula, one built by analogy with a form of Zr₂CoNi, in space group Amm2, lies 18 meV per atom below the crystal.", "This is the lowest state found from seven collinear starts. The list's distances and energies, per Co, are from rougher runs with fewer k-points, on the structure relaxed from parallel spins. With the two compared states relaxed and with the full k-points, the best other state of short period whose large spins aren't parallel (spins opposed in half of the pairs at 4.47 Å and all at 6.33 Å) lies 29 meV per Co higher. An order that turns over less often, as with two layers up and two down, or unevenly, as with one spin in four, lies closer to parallel spins, at +15.0 meV per Co with the full k-points, but isn't counted as the best other state. The list leaves out further states, from +78 up."]}}